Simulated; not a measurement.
{"formula": "Sc3Pd5In", "space_group": "P6_3/mcm", "property": "relaxed structure and formation energy", "method": {"name": "r²SCAN", "program": "dft", "known_error": "On alloys and other crystals with few anions or none in our tests, it missed measured formation enthalpies by 0.05 eV per atom and volumes by 1.5% on average. Its competing phases and elements may have used any of our builds. Put on one zero, their energies agreed within 0.13 meV per atom in nine of ten, but about one magnetic run in fifty ended in another state."}, "notes": ["A learned potential took the relaxation's first steps, and DFT finished it. No distortion of lower symmetry was looked for, except any that an order of spins or orbitals brings, so the crystal may be unstable against one.", "The hull is built from a list of measured and predicted phases of these elements, in the same method. Most of those were relaxed by a learned potential and then loosely by DFT, which in a few left the potential's cell as it was.", "In our tests the cohesive energies of 22 transition metals missed by 0.4 eV per atom on average, and a compound carries its elements' errors in proportion.", "The states at the Fermi level are averaged over about 0.1 eV.", "A label such as Pd1 counts that element's sites, in the structure's order.", "The formation energy is relative to hcp Sc (ferromagnetic in r²SCAN, unlike the real metal; the moments lower that metal by about 40 meV per Sc atom), fcc Pd (ferromagnetic in r²SCAN, unlike the real metal; the moments lower that metal by about 10 meV per Pd atom) and tetragonal In.", "Our list of phases has no other structure of this formula, so none was compared."], "structure": {"cell": {"a": 7.997, "c": 5.641}, "sites": [["Sc", "6g", 0.3608, 0, 0.25], ["Pd", "4d", "1/3", "2/3", 0], ["Pd", "6g", 0.6844, 0, 0.25], ["In", "2b", 0, 0, 0]], "relaxed_in": "r²SCAN", "before_relaxation": {"source": "a calculated one from the Alexandria database", "space_group": "P6_3/mcm", "cell": {"a": 8.052, "c": 5.689}, "sites": [["Sc", "6g", 0.3605, 0, 0.25], ["Pd", "4d", "1/3", "2/3", 0], ["Pd", "6g", 0.6845, 0, 0.25], ["In", "2b", 0, 0, 0]]}}, "values": {"formation_energy_eV_per_atom": -0.842, "energy_above_hull_meV_per_atom": 60, "cohesive_energy_eV_per_atom": 4.73, "band_gap_eV": 0.0, "states_at_fermi_level_per_eV_per_atom": 0.45, "unenhanced_sommerfeld_coefficient_mJ_per_K2_per_mol_of_atoms": 1.06, "density_g_per_cm3": 8.31, "volume_Å3_per_atom": 17.36, "magnetic_order": "none", "dimensions_of_bonding": 3, "is_polar": false, "nearest_neighbours_Å": {"Sc–Pd": 2.59, "In–In": 2.82, "Pd–Pd": 2.82}, "neighbours": {"Sc": "9 Pd at 2.59 to 2.93 Å and 2 In at 3.21 Å", "Pd1": "8 Pd (2 at 2.82 and 6 at 3.08 Å) and 6 Sc at 2.93 Å", "Pd2": "5 Sc (1 at 2.59, 2 at 2.72 and 2 at 2.84 Å), 2 In at 2.89 Å and 4 Pd at 3.08 Å", "In": "2 In at 2.82 Å, 6 Pd at 2.89 Å and 6 Sc at 3.21 Å"}, "shortest_distances_of_other_pairs_Å": {"Sc–Sc": 3.59}, "lowest_mixture_of_other_formulas": [{"formula": "ScPd2In", "space_group": "Fm-3m", "share_of_atoms": 0.444, "formation_energy_eV_per_atom": -0.882, "structure_is_from": "the Materials Project"}, {"formula": "Sc3Pd5", "space_group": "Cmcm", "share_of_atoms": 0.296, "formation_energy_eV_per_atom": -0.917, "structure_is_from": "OQMD"}, {"formula": "Sc3Pd4", "space_group": "R-3", "share_of_atoms": 0.259, "formation_energy_eV_per_atom": -0.918, "structure_is_by_analogy": true}], "energy_above_that_mixture_meV_per_atom": 60}, "notes_on_the_results": {"notes": ["No lower state came from starting with parallel or opposed spins."]}, "run_times": {"relaxation_and_ground_state": ["The learned potential PET-MAD, first guess at the structure, which DFT may not use (18 atoms): 9 s on 4 vCPUs (AMD EPYC).", "r²SCAN single point, 4 runs (18 atoms): from 19 s (175 k-points, light settings) to 27 s (36 k-points, spin-polarised) on 4 vCPUs (Intel Xeon), summing to 92 s.", "r²SCAN single point, 9 runs: from 9 s (18 atoms, 441 k-points) to 75 s (36 atoms, 126 k-points, spin-polarised, light settings) on 16 vCPUs (Intel Xeon), summing to 3.5 min.", "r²SCAN relaxation (18 atoms, 175 k-points, 5 steps): 14 s on 16 vCPUs (Intel Xeon).", "r²SCAN single point with band energies (18 atoms, 175 k-points, bands at 96 k-points): 18 s on 16 vCPUs (Intel Xeon).", "Together these used 72 vCPU-minutes."]}}